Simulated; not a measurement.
{"formula": "CaMgPd2Ge2", "space_group": "P-3m1", "property": "orbital make-up of the electronic states", "method": {"name": "r²SCAN, with Löwdin's projections of the states", "program": "our DFT code", "known_error": "In our tests on 61 crystals, our DFT code and VASP agreed within 0.05 eV on a centre and 1 point on a share nine times in ten, but another choice of orbitals often changes a share by 10 to 60% of itself, and typically moves a centre by 0.1 eV, or by 0.3 for an early metal's d and 0.7 for a metal's p."}, "notes": ["Our DFT code projects the states on free atoms' orbitals, made orthogonal by Löwdin's method, and our own script averages over energy, so counts and shares are approximate.", "A shell's centre is the mean energy of the middle 80% of its filled states, over all its element's atoms, and its marks are the means around their 10% and 90% points. Its count includes its share of the bonds, so a formally empty shell has one too.", "Energies are from the Fermi level, and states are counted down to −12 eV, or −17 for Ge 4s and Ge 4p. A shell may have gaps between its marks, so its centre is a mean and needn't be a level. Weight in a distant band can pull a mark far out, and the centre too.", "Densities of states are of both spins, and are converged to about 5%, except beside narrow peaks and in dips. Those at the Fermi level are averaged over about 0.1 eV, so beside a steep edge they take in its tail.", "The rest of the states lies in shells that aren't named, such as most elements' outer s, or in no orbital, as between the atoms. Most metals' empty p shells aren't projected on, so their neighbours' counts and shares take in part of that weight.", "The empty d shell of Ca is projected on for the shares, and not for the counts.", "The d shell of Ca is wide enough to take in part of the neighbours' states, so its weight at the Fermi level can be too high."], "structure": {"cell": {"a": 4.331, "c": 6.988}, "sites": [["Ca", "1a", 0, 0, 0], ["Mg", "1b", 0, 0, 0.5], ["Pd", "2d", "1/3", "2/3", 0.331], ["Ge", "2d", "1/3", "2/3", 0.7191]], "relaxed_in": "r²SCAN", "starting_structure": "a calculated one from the Alexandria database"}, "values": {"filled_shells": {"Pd 4d": {"electrons_per_atom": 9.4, "centre_eV": -3.61, "lower_mark_eV": -5.0, "upper_mark_eV": -2.0}, "Ge 4s": {"electrons_per_atom": 1.6, "centre_eV": -8.78, "lower_mark_eV": -10.1, "upper_mark_eV": -2.8}, "Ge 4p": {"electrons_per_atom": 3.4, "centre_eV": -2.96, "lower_mark_eV": -5.3, "upper_mark_eV": -0.5}}, "states_at_the_fermi_level_per_eV_per_atom": 0.43, "mean_states_per_eV_per_atom_in_ranges_from_the_fermi_level": {"−1.5 to 0 eV": 0.41, "−0.3 to 0 eV": 0.38, "0 to 0.3 eV": 0.44, "0 to 1.5 eV": 0.35}, "shares_at_the_fermi_level_percent": {"Ge 4p": 53, "Pd 4d": 20, "Ca 3d": 15, "Ge 4s": 2, "the rest": 10}, "states_at_the_fermi_level_per_eV_per_atom_of_its_element": {"Ca 3d": 0.39, "Pd 4d": 0.25, "Ge 4s": 0.029, "Ge 4p": 0.69}}, "ground_state": {"method": "r²SCAN", "program": "our DFT code", "energy_above_hull_meV_per_atom": 10, "magnetic_order": "none"}, "notes_on_the_results": {"notes": ["Within 1.5 eV of the Fermi level the density of states, per eV and atom and averaged over about 0.1 eV, is highest (0.52) at −1.05 eV. Within 1.5 eV of the Fermi level it is lowest (0.31) at +1.25 eV."]}, "run_times": {"this_property": ["Our DFT code, r²SCAN single point with density of states, 2 runs (6 atoms, 500 k-points, 3,240-point k-mesh for the density of states): 11 to 14 s each on 16 vCPUs (AMD EPYC).", "Of these, the runs added for the analysis of the shells (methods run: r²SCAN) used 2.9 vCPU-minutes.", "Of these, the runs added for the analysis of the Fermi level (methods run: r²SCAN) used 3.7 vCPU-minutes.", "A calculation may also rest on runs that weren't added for it."]}}